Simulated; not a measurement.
{"material": "amorphous Si₆₄P₂₀B₉Al₇ oxide", "nominal_atomic_percent": {"Al": 2.32, "B": 2.98, "O": 66.89, "P": 6.62, "Si": 21.19}, "how_its_cells_were_made": "The learned potential PET-MAD-S 1.6 cooled 6 melts of about 100 atoms (starting temperature 4200 to 4500 K) at 120 K/ps, with its pressure corrected to DFT's, to 45% of their starting temperature, and then to 300 K in a few ps. VASP, in r²SCAN+rVV10 without spin, then relaxed each glass's atoms and volume at 0 K. Springs kept the hot anions from pairing. So fast a quench leaves more disorder than a real glass has, and the composition may really crystallise or unmix.", "caution": "Some of these results are doubtful; see the notes after them.", "cells": 6, "density": {"method": "The volume that VASP's r²SCAN+rVV10 gave after the learned potential's quench.", "known_error": "It was 4% from the measured density (root mean square) in 45 oxide glasses and dense films.", "g_per_cm3": 2.28}, "thermal_conductivity": {"method": "Calculated by the harmonic theory of Allen and Feldman, in r²SCAN+rVV10 without spin, by our plane-wave PAW DFT code. That relaxed each cell's atoms again at its volume, to 0.003 eV/Å, and found its force constants by perturbation theory, at 500 eV and Γ. They were interpolated to 4×4×4 wavevectors, with the long-ranged forces of the Born charges. A mode's diffusivity sums its couplings to the others by the heat flux, and we gave that sum's delta function a Gaussian's standard deviation of 1.5 to 1.6 meV, which is four spacings of the lower half of the modes. The modes have Bose–Einstein statistics, and the structure is frozen at every temperature. Anharmonicity, the long free paths of sound waves, any electrons' heat and a film's interfaces are left out.", "known_error": "It usually reads low, and it failed its check on films. For about 55 bulk oxide glasses at room temperature, it gave a median 0.8 of the measured value, and 0.65 to 1.1 for eight in ten. About a quarter of those were measured as diffusivities, which we multiplied by our own heat capacities. For 19 oxide and nitride films the median was 0.8 too, but that range was 0.5 to 1.6, and it predicted the changes between one laboratory's films no better than assuming none. In–Zn and In–Ga–Zn oxides read 0.45 to 0.75, and no oxide of Hf or Zr could be checked. Other temperatures are nearly unchecked, and the cold values can be much lower still, as Si₃N₄'s was at 100 K.", "numerical_tests": "In tests on three to fourteen oxide cells each, other k-points, a higher cutoff or HSE06 moved the value at 300 K by under 2%. Twice the atoms moved Al₂O₃'s by 2%, and SiO₂'s by −1 ± 8%. VASP's force constants, with our own sum, agreed within 3% in two cells.", "at_300_k_w_per_m_k": 0.796, "its_standard_error_over_the_cells": 0.03, "by_cell_at_300_k_w_per_m_k": {"1": 0.794, "2": 0.868, "3": 0.892, "4": 0.783, "5": 0.762, "6": 0.677}, "thermal_diffusivity_at_300_k_mm2_per_s": 0.469, "by_temperature_w_per_m_k": {"100 K": 0.402, "150 K": 0.553, "200 K": 0.659, "250 K": 0.737, "300 K": 0.796, "400 K": 0.878, "500 K": 0.931, "600 K": 0.967}}, "minimum_thermal_conductivity": {"method": "Cahill and Pohl's formula, for comparison, with the speeds of sound from Voigt's averages of VASP's r²SCAN+rVV10 elastic constants. For those a learned potential proposed how the ions follow a strain.", "known_error": "For about 75 oxides and nitrides, the value at 300 K was a median 1.0 times the measured one, and 0.7 to 1.6 for eight in ten. Such cells' Young's moduli average about a fifth under the measured ones, so the speeds are probably a tenth low.", "longitudinal_and_transverse_speeds_km_per_s": [5.64, 3.36], "at_300_k_w_per_m_k": 1.0, "at_high_temperature_w_per_m_k": 1.2}, "thermodynamics": {"method": "Our harmonic sums over the same r²SCAN+rVV10 modes of our DFT code, at constant volume.", "known_error": "They weren't checked against measurements. They leave out anharmonicity, expansion, the glass transition and the configurational entropy.", "heat_capacity_j_per_g_k": {"100 K": 0.267, "150 K": 0.417, "200 K": 0.544, "250 K": 0.652, "300 K": 0.743, "400 K": 0.884, "500 K": 0.982, "600 K": 1.05}, "vibrational_entropy_at_300_k_j_per_k_and_mole_of_atoms": 14.2, "zero_point_energy_mev_per_atom": 107.0}, "vibrations": {"method": "Our sums over the same harmonic r²SCAN+rVV10 modes and Allen–Feldman diffusivities of our DFT code, with the cells pooled. A participation ratio is 1 where all atoms share a mode's energy equally.", "known_error": "They weren't checked against measurements. In four cells of various glasses, VASP's wavenumbers agreed within about 5 cm⁻¹ (root mean square). So small a cell describes the lowest band poorly, and overstates a localised mode's participation ratio.", "columns": ["per cent of the modes", "their mean diffusivity in mm²/s", "per cent of the conductivity at 300 K", "their mean participation ratio at Γ", "per cent of the infrared intensity at Γ, by the Born charges of every cell"], "by_wavenumber_per_cm": {"0 to 100": [6.7, 0.825, 20.0, 0.47, 0.1], "100 to 200": [10.9, 0.692, 26.3, 0.48, 0.3], "200 to 300": [11.1, 0.547, 19.6, 0.46, 0.8], "300 to 400": [12.7, 0.402, 14.8, 0.46, 3.5], "400 to 500": [11.3, 0.283, 8.1, 0.44, 10.2], "500 to 600": [6.3, 0.254, 3.4, 0.37, 3.8], "600 to 700": [5.8, 0.28, 2.8, 0.32, 3.1], "700 to 800": [6.7, 0.238, 2.2, 0.29, 4.8], "800 to 900": [5.3, 0.138, 0.8, 0.19, 5.3], "900 to 1000": [3.2, 0.054, 0.1, 0.08, 9.1], "1000 to 1100": [6.9, 0.172, 0.7, 0.18, 31.6], "1100 to 1200": [7.0, 0.251, 0.8, 0.22, 15.4], "1200 to 1300": [3.6, 0.204, 0.3, 0.12, 5.5], "1300 to 1400": [1.7, 0.077, 0.0, 0.04, 3.8], "1400 to 1500": [0.4, 0.051, 0.0, 0.03, 1.7], "1500 to 1600": [0.2, 0.038, 0.0, 0.02, 0.8], "2000 to 2100": [0.1, 0.014, 0.0, 0.02, 0.2]}}, "dielectric_response": {"method": "Perturbation theory in r²SCAN+rVV10 by our DFT code, on a shifted 2×2×2 mesh, with the ions' part from the harmonic modes at Γ. One soft mode can dominate that part in a cell, so these are medians over every cell.", "known_error": "These weren't themselves checked against measurements. In 356 oxide cells both constants were a median 2% above those of a method in VASP, whose static constant erred by about 25% against measured oxides. That one was 1.6 to 1.8 times too high for five of nine films with much La or Zr, and only 0.4 to 0.6 of the four highest measured constants, those of Nb₂O₅, SrTa₂O₆, LaLuO₃ and a bismuth borate.", "electronic_dielectric_constant": 2.2, "static_dielectric_constant": 4.15, "mean_born_charges_e": {"Al": 2.72, "B": 2.27, "O": -1.57, "P": 3.42, "Si": 3.27}}, "notes_on_the_results": {"caution": ["In these cells, as last relaxed in r²SCAN+rVV10 by our DFT code, boron has only two neighbours within 2 Å at 1 of 18 sites. The learned potential's fast quench often leaves such atoms, which a real glass needn't have. In r²SCAN+rVV10, cells with them typically have a harmonic mode at 1,800 to 2,100 cm⁻¹, which cells without them lack."]}, "run_times": ["r²SCAN+rVV10 relaxation, perturbation theory with a field and Allen–Feldman sums in our DFT code, 6 runs (99 to 103 atoms): 385 to 440 s each on 16 vCPUs (AMD EPYC)."]}